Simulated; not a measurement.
{"formula": "PaO2F", "space_group": "P3m1", "property": "refractive index and optical absorption", "method": {"name": "r²SCAN by independent particles, moved to HSE06's gap, without excitons, local fields, phonons or spin–orbit coupling", "program": "dft", "known_error": "In our tests on 54 crystals with direct gaps over 1.2 eV, it missed the refractive index measured below the gap by 3% on average, while Abbe numbers were about a quarter too high, and absorption near the edge was often only half the measured."}, "notes": ["If p, d or f levels of Pa form a band edge, spin–orbit coupling mixes them, which can brighten a weak or forbidden transition, though not one that parity forbids. r²SCAN misplaces the f levels of Pa, so the transitions from or to them are unreliable.", "The onsets share the error of HSE06's gap. In our three tests on gaps that end in an empty f level, HSE06 without spin–orbit coupling lay 0 to 1.1 eV above the measured optical gap.", "Coordinates of k are in the reciprocal axes of the conventional cell.", "The remaining notes are on the crystal's structure and ground state.", "Few compounds of Pa have been made, so a missing competing phase is likelier than usual.", "Where empty 5f levels set the gap, that in r²SCAN can be far narrower than a hybrid functional's, and we haven't tested it against measurement.", "With spin–orbit coupling a gap in r²SCAN is usually too narrow, so it needn't be nearer the real one than the gap without."], "caution": "Some of these results are doubtful; see the notes after them.", "structure": {"cell": {"a": 3.981, "c": 4.171}, "sites": [["Pa", "1a", 0, 0, 0], ["O", "1a", 0, 0, 0.4972], ["O", "1b", "1/3", "2/3", 0.0662], ["F", "1c", "2/3", "1/3", 0.853]], "relaxed_in": "r²SCAN", "starting_structure": "a calculated one from the Alexandria database"}, "values": {"refractive_index_at_long_wavelengths": 2.03, "electronic_permittivity": 4.11, "refractive_index_at_589_nm": 2.08, "refractive_index_at_589_nm_by_polarisation": {"across c": 2.01, "along c": 2.2}, "birefringence_at_long_wavelengths": 0.179, "birefringence_at_589_nm": 0.187, "abbe_number": 29, "onset_of_direct_absorption_at_1_per_μm_eV": 5.12, "onset_above_band_gap_eV": 0.37, "onset_of_direct_absorption_at_10_per_μm_eV": 5.21, "direct_absorption_at_589_nm_per_μm": 0, "efficiency_of_an_ideal_solar_cell_0.5_μm_thick_by_direct_absorption_percent": 0.0}, "ground_state": {"method": "r²SCAN", "program": "dft", "energy_above_hull_meV_per_atom": 58, "magnetic_order": "none"}, "notes_on_the_results": {"notes": ["Every transition is moved up by 1.51 eV, which makes the least direct gap 5.12 eV, as in HSE06. The band gap in HSE06 is 4.75 eV, and without phonons nothing is absorbed between the two.", "The transition across r²SCAN's least direct gap, at a point near k = (0.09, 0.09, 0), is weak: its Kane energy 2|p|²/m is 0.14 eV, as a mean over polarisations (0.21 across c and 0.00 along c). No transition at that point up to 3.0 eV higher has a mean Kane energy of 1 eV. But absorption is strong just above that gap, so the transition across the least direct gap doesn't describe the edge.", "The polarisations' onsets lie close together: their spread, from where one reaches 1 per μm to where all do, is 0.07 eV.", "Up to 12 eV, the mean ε₂, smoothed by 0.1 eV, has 5 peaks, of which the lowest in energy and the most prominent are 5.6 at 5.5 eV, 4.1 at 7.3 eV, 3.7 at 8.3 eV and 3.9 at 10.3 eV.", "Spin–orbit coupling, which is left out, narrows the least direct gap by 0.35 eV, and may move the onsets by as much.", "The remaining notes are on the crystal's structure and ground state.", "Another structure of this formula, one from our own calculations in space group P2_1/m, lies 58 meV per atom below the crystal."]}, "run_times": {"this_property": ["HSE06 single point with band energies (4 atoms, 5×5×5 k-mesh, bands at 7 k-points): 10 s on 16 vCPUs (AMD EPYC).", "r²SCAN single point with independent-particle optics (4 atoms, 336 k-points, 41 bands, k·p interpolation between the k-points): 26 s on 4 vCPUs (Intel Xeon).", "r²SCAN single point with independent-particle optics (4 atoms, 336 k-points, 1 k-point for the optics, 20 empty bands): 10 s on 4 vCPUs (Intel Xeon).", "Together these used 5.1 vCPU-minutes."]}}